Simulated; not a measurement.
{"reaction": "[Ti(OH)(H₂O)₅]³⁺ + H⁺ + e⁻ ⇌ [Ti(H₂O)₆]³⁺", "what": "Reduction of Ti(IV) with only water's ligands, at a net charge of +3, to Ti(III), with a proton for each electron", "about": "An equilibrium in water at 25 °C and infinite dilution, of the sort that decides what wet etches, cleans and polishes dissolve and keep in solution. A complex here has one central atom, and is given in its lowest form found, with whatever number of bound waters that has. Ions and ligands are crossed to fill series, so many of these species would really precipitate, polymerise or react further, or form too slowly to be seen, and none of that is considered.", "series": ["Reduction of M(IV) with only water's ligands, at a net charge of +3, to M(III), with a proton for each electron", "Reduction of Ti(IV) with only water's ligands, at a net charge of q, to Ti(III), with a proton for each electron"], "method": {"solvent": "There are two models of the water, both inside a continuum. The fuller one gives each solute 12 explicit outer waters, beyond any that are bound to its centre. The other has no outer waters. The continuum has no hydrogen bonds, and hydrates small or highly charged ions too weakly, so without outer waters a reaction that neutralises charge is often too favourable by many powers of ten.", "structures": "The learned potential OrbMol-v2, with a cheap continuum and corrections from DFT, searched the number of bound waters, the donors, the protons' places, the shape and the conformation. The lowest forms were then relaxed in B3LYP-D4 by PySCF, in C-PCM water with SMD's radii, with def2-SVP on H to F, def2-TZVP on heavier atoms (less the main groups' f functions), and diffuse functions on N, chalcogens and halogens. They were ranked by their free energy in ωB97M-V, the main method, less 8 kJ/mol for each bound water, which is our estimate of its gain from outer waters. The lowest was given outer waters, as were any close second and any likely form with one or two more bound waters, which may last only among outer ones. The lowest of those was then taken, by that method and the potential's vibrations, or by DFT's own where those were in doubt. It's used in every method. The model with no outer waters uses the form from which that cluster was begun, which needn't be its own lowest. Except under its clusters, a species is described below as it is with no outer waters.", "outer_waters": "The learned potential searched about 250 arrangements of the outer waters on that form, and B3LYP-D4 relaxed the whole of the likeliest cluster in which the solute keeps its protons and ligands. Its vibrations are from one-sided differences of DFT's forces, less the potential's estimate of their anharmonic error. A solute X has the chemical potential of X(H₂O)₁₂, less that of (H₂O)₁₂ at a twelfth of the liquid's concentration. One minimum so stands for the liquid's many arrangements. Bound waters may come off as it relaxes, which leaves more than 12 outer ones, and those further ones are subtracted at water's own chemical potential. The solute's conformation isn't searched again among the waters, so it may keep an inner hydrogen bond that they would really open. A free ligand, or an ion with only water's ligands, usually has the mean of two or three independent searches. Any CCSD(T) value with outer waters is ωB97M-V's, plus what CCSD(T) changes in the reaction without them, in which each proton is for this counted as H₃O⁺ less H₂O. There is none if a species has another form among the waters.", "free_energies": "All methods share the terms for nuclear motion: a rigid rotor with B3LYP-D4's unscaled harmonic vibrations, from differences of its forces, with Grimme's free-rotor entropy for modes under about 100 cm⁻¹. Small imaginary wavenumbers, which waters' nearly free turns often give, count as real. The terms include the spin's multiplicity and the symmetry number, which for a complex and its clusters is that of its donors on the nearest ideal polyhedron, halved if it's chiral and its ligand isn't. A linear complex has the whole molecule's, if that is larger. Other forms, conformers and orbital degeneracy aren't counted. Solutes are at 1 mol/L, and water is the pure liquid.", "stand_ins": "So it searched again, with a closed-shell element standing in for the centre, for the outer waters of [Ti(OH)(H₂O)₅]³⁺, and for the outer waters of [Ti(H₂O)₆]³⁺. DFT relaxed both results with the real element, and the second was taken if it was clearly lower or a new form.", "energies": "Final energies are single points by PySCF, in the def2-TZVPD basis with density fitting, in SMD's continuum of water at 25 °C, with SMD18's radii for Br and I and at least 2 Å for each metal. Elements past Kr have def2's scalar-relativistic core potentials, and there is no other relativity, no spin–orbit coupling and no counterpoise correction. The second continuum is C-PCM, with 1.2 times the van der Waals radii (1.32 Å for H, and at least 2.4 Å for metals) and no surface tensions. The values in a vacuum are on the same structures. There most ions with two or more negative charges don't bind their last electrons, which only the basis holds in. Open shells are unrestricted. Several fillings of the centre's open shell were tried where its levels lie close.", "water": "With outer waters, a water molecule's chemical potential is the step from (H₂O)₁₂ to (H₂O)₁₃, by the means of about 16 searches of each. Without them, it's that of one molecule in the continuum, at 55.34 mol/L.", "electrons": "The electron is at the standard hydrogen electrode, with H₂ gas at 1 bar calculated in the same method.", "properties": "Charges, spins and Wiberg's bond orders are of ωB97M-V's orbitals in SMD, in intrinsic atomic orbitals that are built on the free atoms' Hartree–Fock orbitals. The frontier levels are that calculation's too, where the lowest empty one is often a diffuse state, and the dipole is about the centre of mass.", "tests": "Of 464 species that were searched again with twice the starts, 13 came out over 14 kJ/mol lower with outer waters, which is 2.5 powers of ten in a constant, and 13 as much higher. The largest fall was 25 kJ/mol. Of 925 searches of outer waters on ions that had several, 1 ended over 25 kJ/mol above their middle one, or the lower of two. Such a stray is left out, but wouldn't be noticed in a complex with a ligand, which nearly always has only one. In 189 reactions with no outer waters, ωB97M-V/def2-QZVPPD was 2.9 kJ/mol from the main method on average (4.2% of their free energies' mean size). In 189 reactions with no outer waters, ωB97M-V by Psi4 was 0.9 kJ/mol from the main method on average (1.3% of their free energies' mean size).", "runs": "The runs below include those on rival forms, whose warnings needn't apply to the forms that are used."}, "results": [{"model": "with 12 outer waters", "equation": "[Ti(OH)(H₂O)₅]³⁺ + H⁺ + e⁻ ⇌ [Ti(H₂O)₆]³⁺", "known_error": "Against 76 potentials that were measured, or follow from measured constants, ωB97M-V's values with 12 outer waters were 0.20 V off on average (34% of their mean size), with a mean error of +0.12. The other methods' average misses were: PBE0-D3(BJ) 0.19, r²SCAN-D4 0.31, CCSD(T) 0.08 (on 12). Between like-charged cases that differ only in the ion or the ligand, the 104 changes were off by 35% of their measured mean size, and 96% of the 83 of 0.2 V or more had the right sign. Within one oxidation state, the 46 changes were off by 14% of their measured mean size, and 100% of the 35 of 0.2 V or more had the right sign. The check of ωB97M-V, whose marks were 0.3 V, 50% and 85%, was passed. For the 47 with only water's ligands, the mean error was +0.14, with a standard deviation of 0.27. Too few have this case's charges or this ion to give an error for those.", "scatter": "Independent searches of one solute's outer waters scatter by about 6 kJ/mol, which here is a standard deviation of about 0.06 in the value.", "standard potential against the hydrogen electrode, in V": {"ωB97M-V": 0.51, "PBE0-D3(BJ)": 0.35, "r²SCAN-D4": -0.25}, "agreement": "The 3 methods differ in sign, and span 0.76, or 149% of ωB97M-V's value. They share the structures and the model of the water, whose errors aren't in that spread."}, {"model": "with no outer waters", "equation": "[Ti(OH)(H₂O)₅]³⁺ + H⁺ + e⁻ ⇌ [Ti(H₂O)₆]³⁺", "known_error": "Against 76 potentials that were measured, or follow from measured constants, ωB97M-V's values with no outer waters were 0.47 V off on average (83% of their mean size), with a mean error of +0.43. The other methods' average misses were: PBE0-D3(BJ) 0.36, r²SCAN-D4 0.27, LC-ωPBE-D3(BJ) 0.44, CCSD(T) 0.29 (on 12). Between like-charged cases that differ only in the ion or the ligand, the 104 changes were off by 29% of their measured mean size, and 99% of the 83 of 0.2 V or more had the right sign. Within one oxidation state, the 46 changes were off by 18% of their measured mean size, and 100% of the 35 of 0.2 V or more had the right sign. The check of ωB97M-V, whose marks were 0.3 V, 50% and 85%, was missed. For the 47 with only water's ligands, the mean error was +0.43, with a standard deviation of 0.37. Too few have this case's charges or this ion to give an error for those.", "standard potential against the hydrogen electrode, in V": {"ωB97M-V": 1.02, "PBE0-D3(BJ)": 0.88, "r²SCAN-D4": 0.31, "LC-ωPBE-D3(BJ)": 1.11}, "agreement": "The 4 methods agree in sign, and span 0.80, or 78% of ωB97M-V's value. They share the structures and the model of the water, whose errors aren't in that spread.", "in_another_continuum": {"ωB97M-V in C-PCM": 1.14}}], "change_per_unit_of_pH_V": -0.059, "free_energy's_parts_kJ_per_mol, with H₂ as the reductant": {"ωB97M-V energy in a vacuum": -159.6, "ωB97M-V SMD solvation": 43.8, "B3LYP-D4 nuclear motion, with spin and symmetry": 17.3, "total with no outer waters": -98.6, "ωB97M-V change to the model with outer waters": 48.9, "total with 12 outer waters": -49.6}, "species": [{"species": "[Ti(OH)(H₂O)₅]³⁺", "spin": "singlet", "coordination_number": 6, "shape": "octahedral", "opposite_each_other": ["H₂O and H₂O", "H₂O and H₂O", "H₂O and OH"], "bonds_to_the_centre": [{"donor": "OH", "B3LYP-D4_lengths_Å": [1.706], "ωB97M-V_bond_orders": [1.49]}, {"donor": "H₂O", "B3LYP-D4_lengths_Å": [2.013, 2.013, 2.015, 2.042, 2.079], "ωB97M-V_bond_orders": [0.49, 0.5, 0.5, 0.44, 0.37]}], "ωB97M-V_charges_e": {"Ti": 1.6, "H₂O, on average": 0.29, "OH": -0.03}, "most_positive_proton": {"on": "O", "ωB97M-V_charge_e": 0.47, "B3LYP-D4_bond_length_Å": 0.974}, "ωB97M-V_levels_eV": {"highest filled": -13.254, "lowest empty": -1.678}, "ωB97M-V_dipole_D": 4.73, "ωB97M-V_SMD_solvation_energy_kJ_per_mol": -1977.2, "B3LYP-D4_zero_point_energy_kJ_per_mol": 363.1, "symmetry_number": 4, "searched": {"relaxations by the learned potential": 264, "constitutions ranked by DFT": 9, "forms that DFT began to relax": 6}, "other_forms": [{"form": "[Ti(OH)(H₂O)₆]³⁺", "spin": "singlet", "shape": "pentagonal bipyramidal", "donors": {"H₂O": 6, "OH": 1}, "free_energy_above_it_with_no_outer_waters_kJ_per_mol": {"ωB97M-V": 14.2, "PBE0-D3(BJ)": 16.9, "r²SCAN-D4": 8.9, "LC-ωPBE-D3(BJ)": 20.9}}], "B3LYP-D4_harmonic_wavenumbers_cm⁻¹": "88 115 120 147 154 171 180 189 203 222 234 246 249 256 279 283 302 315 325 385 393 406 417 478 490 492 669 678 699 726 806 868 1563 1575 1588 1591 1676 3690 3694 3696 3702 3713 3736 3773 3777 3778 3778 3791", "B3LYP-D4_atoms_Å": "Ti 0.000 0.000 0.000; O 0.587 1.917 0.195; O -0.501 -1.964 0.250; O -1.961 0.373 0.261; O 0.105 0.070 2.075; O -0.118 0.165 -1.694; O 1.889 -0.694 0.032; H 0.985 2.327 0.985; H 0.821 2.452 -0.584; H -1.394 -2.229 0.534; H 0.134 -2.624 0.583; H -2.425 0.232 1.106; H -2.605 0.311 -0.468; H -0.194 -0.683 2.615; H 0.058 0.868 2.630; H -0.255 0.485 -2.604; H 2.296 -1.078 0.831; H 2.317 -1.080 -0.755", "forms_compared_with_outer_waters": {"about": "Each is from its own search, and as DFT left it. Their free energies are by ωB97M-V and the learned potential's vibrations, and are unsure by about 10 kJ/mol. ", "forms": [{"form": "[Ti(OH)(H₂O)₅]³⁺", "spin": "singlet", "shape": "octahedral", "donors": {"H₂O": 5, "OH": 1}, "free_energy_kJ_per_mol": 0}, {"form": "[Ti(OH)(H₂O)₆]³⁺", "spin": "singlet", "shape": "pentagonal bipyramidal", "donors": {"H₂O": 6, "OH": 1}, "free_energy_kJ_per_mol": 23}]}, "its_clusters_with_outer_waters": [{"hydrogen_bonds_given_to_the_outer_waters": 11, "hydrogen_bonds_taken_from_them": 0, "ωB97M-V_charge_on_them_e": 1.11, "B3LYP-D4_bonds_to_the_centre_Å": {"OH": [1.73], "H₂O": [1.981, 1.986, 2.034, 2.039, 2.133]}, "ωB97M-V_chemical_potential_less_that_with_no_outer_waters_kJ_per_mol": -123.1}, {"hydrogen_bonds_given_to_the_outer_waters": 10, "hydrogen_bonds_taken_from_them": 1, "ωB97M-V_charge_on_them_e": 1.07, "B3LYP-D4_bonds_to_the_centre_Å": {"OH": [1.728], "H₂O": [1.982, 2.0, 2.007, 2.038, 2.136]}, "ωB97M-V_chemical_potential_less_that_with_no_outer_waters_kJ_per_mol": -125.9}], "the_first_cluster's_B3LYP-D4_atoms_Å": "Ti 0.000 0.000 0.000; O 0.760 1.818 0.248; O -0.544 -1.954 0.208; O -1.881 0.493 0.375; O 0.141 -0.013 2.129; O -0.219 0.279 -1.693; O 1.880 -0.776 -0.055; H 1.038 2.159 1.139; H 0.461 2.595 -0.363; H -1.271 -2.151 0.879; H 0.204 -2.577 0.441; H -2.343 0.385 1.266; H -2.456 1.037 -0.249; H 0.252 -0.858 2.640; H 0.613 0.712 2.596; H -0.642 0.918 -2.367; H 2.028 -1.648 0.403; H 2.661 -0.163 0.135; O -3.277 2.050 -1.201; H -3.141 2.947 -0.806; H -4.236 1.910 -1.247; O 0.231 -2.398 3.360; H 0.290 -2.461 4.325; H -0.702 -2.606 3.124; O -0.049 3.698 -1.270; H -0.377 3.246 -2.075; H -0.866 4.046 -0.844; O -5.710 0.828 2.153; H -5.846 1.786 2.225; H -6.370 0.442 2.751; O -3.162 0.073 2.602; H -2.825 0.497 3.407; H -4.109 0.360 2.504; O -2.491 4.443 -0.144; H -2.533 4.510 0.823; H -2.888 5.266 -0.473; O -2.248 -2.459 2.143; H -2.939 -3.130 2.035; H -2.705 -1.613 2.374; O 3.902 0.823 0.383; H 3.577 1.736 0.443; H 4.336 0.658 1.236; O 1.423 2.308 2.789; H 2.362 2.346 3.030; H 0.989 3.007 3.304; O 1.638 -3.134 1.107; H 1.349 -3.072 2.043; H 2.022 -4.034 0.954; O -1.381 2.030 -3.145; H -2.238 2.053 -2.654; H -1.584 1.894 -4.083; O 2.695 -5.585 0.580; H 2.148 -6.323 0.893; H 3.562 -5.733 0.991"}, {"species": "[Ti(H₂O)₆]³⁺", "spin": "doublet", "spins_tried": ["doublet"], "ωB97M-V_⟨S²⟩": 0.751, "coordination_number": 6, "shape": "octahedral", "bonds_to_the_centre": [{"donor": "H₂O", "B3LYP-D4_lengths_Å": [2.049, 2.05, 2.05, 2.051, 2.058, 2.061], "ωB97M-V_bond_orders": [0.42, 0.42, 0.42, 0.42, 0.42, 0.42]}], "ωB97M-V_charges_e": {"Ti": 1.53, "H₂O, on average": 0.25}, "ωB97M-V_spin_on_the_centre": 0.99, "most_positive_proton": {"on": "O", "ωB97M-V_charge_e": 0.458, "B3LYP-D4_bond_length_Å": 0.973}, "ωB97M-V_levels_eV": {"highest filled": -10.042, "lowest empty": -0.329}, "ωB97M-V_dipole_D": 1.3, "ωB97M-V_SMD_solvation_energy_kJ_per_mol": -1933.4, "B3LYP-D4_zero_point_energy_kJ_per_mol": 383.9, "symmetry_number": 24, "searched": {"relaxations by the learned potential": 396, "constitutions ranked by DFT": 10, "forms that DFT began to relax": 12}, "other_forms": [{"form": "[Ti(H₂O)₇]³⁺", "spin": "doublet", "shape": "capped trigonal prismatic", "donors": {"H₂O": 7}, "free_energy_above_it_with_no_outer_waters_kJ_per_mol": {"ωB97M-V": 19.2, "PBE0-D3(BJ)": 24.2, "r²SCAN-D4": 16.5, "LC-ωPBE-D3(BJ)": 26.6}}], "B3LYP-D4_harmonic_wavenumbers_cm⁻¹": "62 88 97 116 126 131 144 170 172 176 178 184 186 194 197 208 215 220 232 245 268 372 385 438 440 445 445 544 564 576 578 602 616 1563 1565 1569 1571 1574 1576 3719 3720 3722 3722 3723 3731 3802 3802 3803 3804 3805 3806", "B3LYP-D4_atoms_Å": "Ti 0.000 0.000 0.000; O -0.757 -0.492 -1.853; O -0.739 -1.682 0.910; O -1.786 0.961 0.305; O 1.676 -1.030 -0.575; O 0.853 1.749 -0.644; O 0.750 0.498 1.850; H 1.791 1.863 -0.875; H 2.382 -0.660 -1.131; H 1.091 1.382 2.069; H -0.208 -0.829 -2.581; H -0.223 -2.478 1.122; H -2.621 0.519 0.536; H 0.478 0.059 2.675; H 1.749 -2.000 -0.600; H -1.580 -1.726 1.397; H -1.550 -0.076 -2.234; H -1.995 1.861 0.002; H 0.442 2.628 -0.596", "forms_compared_with_outer_waters": {"about": "Each is from its own search, and as DFT left it. Their free energies are by ωB97M-V and the learned potential's vibrations, and are unsure by about 10 kJ/mol. ", "forms": [{"form": "[Ti(H₂O)₆]³⁺", "spin": "doublet", "shape": "octahedral", "donors": {"H₂O": 6}, "free_energy_kJ_per_mol": 0}, {"form": "[Ti(H₂O)₇]³⁺", "spin": "doublet", "shape": "capped trigonal prismatic", "donors": {"H₂O": 7}, "free_energy_kJ_per_mol": 13}]}, "its_clusters_with_outer_waters": [{"hydrogen_bonds_given_to_the_outer_waters": 11, "hydrogen_bonds_taken_from_them": 0, "ωB97M-V_charge_on_them_e": 0.97, "B3LYP-D4_bonds_to_the_centre_Å": {"H₂O": [2.027, 2.053, 2.065, 2.067, 2.072, 2.082]}, "ωB97M-V_chemical_potential_less_that_with_no_outer_waters_kJ_per_mol": -77.7}, {"hydrogen_bonds_given_to_the_outer_waters": 12, "hydrogen_bonds_taken_from_them": 2, "ωB97M-V_charge_on_them_e": 0.96, "B3LYP-D4_bonds_to_the_centre_Å": {"H₂O": [2.046, 2.059, 2.069, 2.07, 2.08, 2.103]}, "ωB97M-V_chemical_potential_less_that_with_no_outer_waters_kJ_per_mol": -73.4}], "the_first_cluster's_B3LYP-D4_atoms_Å": "Ti 0.000 0.000 0.000; O -0.858 0.035 -1.897; O -0.739 -1.907 0.295; O -1.744 0.875 0.641; O 1.673 -0.835 -0.876; O 0.781 1.905 -0.235; O 0.746 -0.080 1.882; H 1.702 2.134 0.068; H 2.593 -0.436 -0.781; H 1.115 0.740 2.343; H -0.371 -0.368 -2.633; H -0.119 -2.660 0.149; H -2.637 0.443 0.711; H 0.326 -0.655 2.585; H 1.745 -1.817 -0.835; H -1.415 -2.160 0.982; H -1.825 -0.264 -1.963; H -1.795 1.855 0.744; H 0.182 2.638 0.063; O -0.394 -1.532 3.805; H -0.441 -0.965 4.615; H 0.151 -2.295 4.055; O -0.140 4.054 3.272; H -0.769 3.970 4.007; H 0.261 4.931 3.384; O -1.145 3.491 0.790; H -0.855 3.793 1.685; H -1.571 4.250 0.363; O -0.397 0.126 5.986; H -1.057 0.836 5.916; H -0.584 -0.306 6.835; O 4.035 0.287 -0.610; H 3.850 1.053 -0.015; H 4.673 -0.265 -0.133; O 1.737 2.008 3.104; H 1.078 2.735 3.199; H 1.974 1.731 4.027; O 2.173 1.196 5.657; H 2.821 0.481 5.756; H 1.301 0.781 5.850; O 1.315 -3.522 -0.457; H 1.879 -3.983 0.184; H 1.193 -4.148 -1.189; O 3.169 2.415 0.859; H 3.566 3.297 0.795; H 2.806 2.331 1.778; O -2.479 -2.366 2.263; H -1.843 -2.088 2.968; H -2.745 -3.275 2.474; O -3.934 -0.609 0.767; H -3.568 -1.284 1.387; H -4.776 -0.310 1.143; O -3.361 -0.699 -1.945; H -3.646 -0.760 -1.004; H -3.491 -1.587 -2.312"}], "run_times": ["a search by a learned potential (OrbMol-v2, with a cheap continuum), with single points by B3LYP-D4 in C-PCM water in PySCF, 4 runs (3 to 24 atoms): 18 to 333 s each on 8 vCPUs (AMD EPYC).", "relaxation of the likeliest forms by B3LYP-D4 in C-PCM water, in PySCF, 3 runs (22 to 24 atoms): 561 to 1,148 s each on 8 vCPUs (AMD EPYC, Intel Xeon).", "a search by a learned potential (OrbMol-v2, with a cheap continuum), with single points and forces by B3LYP-D4 in C-PCM water in PySCF, 2 runs (22 to 24 atoms): 231 to 417 s each on 8 vCPUs (AMD EPYC).", "relaxation of the likeliest forms by B3LYP-D4 in C-PCM water, in PySCF (3 atoms): 17 s on 4 vCPUs (AMD EPYC).", "vibrations by B3LYP-D4 in C-PCM water, in PySCF, 2 runs (2 to 3 atoms): 5 to 7 s each on 4 vCPUs (AMD EPYC).", "def2-TZVPD single points in PySCF, in four functionals in SMD water, and in ωB97M-V also in C-PCM and a vacuum, 10 runs (2 to 24 atoms): 5 to 834 s each on 4 vCPUs (AMD EPYC, Intel Xeon).", "vibrations by B3LYP-D4 in C-PCM water, in PySCF, 4 runs (18 to 22 atoms): 320 to 582 s each on 16 vCPUs (AMD EPYC).", "a search of outer waters by a learned potential (OrbMol-v2, with a cheap continuum), 8 runs (54 to 58 atoms): 707 to 1,541 s each on 32 vCPUs (AMD EPYC, Intel Xeon).", "relaxation with outer waters by B3LYP-D4 in C-PCM water, in PySCF, 16 runs (54 to 58 atoms): 689 to 2,531 s each on 16 vCPUs (AMD EPYC, Intel Xeon).", "a search of outer waters by a learned potential (OrbMol-v2, with a cheap continuum), with a closed-shell stand-in for the centre, 8 runs (54 to 58 atoms): 1,071 to 1,801 s each on 32 vCPUs (AMD EPYC, Intel Xeon).", "def2-TZVPD single points in PySCF, in three functionals in SMD water, 4 runs (54 to 55 atoms): 1,085 to 2,302 s each on 16 vCPUs (AMD EPYC, Intel Xeon).", "def2-TZVPD single points in PySCF, in three functionals in SMD water, 4 runs (57 to 58 atoms): 711 to 1,071 s each on 32 vCPUs (AMD EPYC, Intel Xeon).", "vibrations with outer waters by B3LYP-D4 in C-PCM water, in PySCF, 10 runs (54 to 55 atoms): 1,717 to 2,661 s each on 32 vCPUs (AMD EPYC, Intel Xeon).", "relaxation by B3LYP-D4 in C-PCM water, in PySCF (2 atoms): 17 s on 4 vCPUs (AMD EPYC)."]}